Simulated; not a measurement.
{"material": "amorphous SiO₂/largely crystalline HfO₂ with an oxide layer of 50% Ga and 50% Yb", "family": "dipole layers between amorphous silica and largely crystalline hafnia", "design": {"dopant": "Ga", "codopant": "Yb", "share": 50}, "added_cations_1e14_per_cm2": {"Ga": 3.63, "Yb": 3.63}, "method": "Learned potentials made this structure. NEP89 quenched the two films, and PET-MAD relaxed them, and then, with every mass set to 25 u, melted the middle of the stack at 5000 K, held it at 3200 K for 4.5 ps, cooled it to 1400 K in 9 ps and then to 100 K, and relaxed it. r²SCAN in VASP at 420 eV (PAW, Γ point, dipole correction) then relaxed it for up to 12 steps, towards 0.12 eV/Å. Atoms tagged 0 stayed where the potentials put them, and those tagged 2 moved as one body. A threshold shift is the vacuum step of a blank, which is the same stack with a layer of HfO₂, less this stack's. The learned potential is poor for open 4f shells, so it melted Lu in place of Yb, and only the DFT relaxation tells the two apart. There Yb is trivalent, with its 4f electrons held in the core, so their levels are left out of the gap. Our DFT code has no PAW file of Eu, Gd or Yb with 4f in the core, so VASP calculated these cells. The undoped ones are our DFT code's.", "check_against_measurements": "This method missed its check: for six elements, differences between mean shifts were 0.32 V off, where 0.25 was allowed and predicting no change gives 0.44. That supports a large change's direction, and not its size. The other quantities are unchecked. No measured shift was compared for Ga. No measured shift was compared for Yb.", "limits": "There is no silicon channel, gate metal or fixed charge, and the layer was put at the interface by hand. The potentials have no explicit long-range electrostatics. PET-MAD's energies favour large dipoles more than r²SCAN's do, so it probably exaggerates differences between layers. The slab's free faces can set its gap. The melt's height is fixed by an assumed volume for each oxide, which the added thickness mostly repeats.", "note": "This is one small glass. Its step scatters from glass to glass by 0.6 to 1.2 V, depending on the layer, so only the mean of many is a prediction. A state's shares are of its weight inside VASP's PAW spheres, and another division would give other shares.", "zero_of_the_shifts": "The blank only adds HfO₂ to HfO₂, which should shift nothing, yet its vacuum step lies 0.26 ± 0.05 V from that of the stack with no layer, for an unknown cause. So the zero of these shifts is unsure by about that much, and those from the blank were mostly more negative than the measured ones.", "threshold_shift_of_all_cells_V": {"mean": 0.029, "standard_error": 0.077, "cells": 128, "mean_from_the_stack_with_no_layer": 0.294}, "r2SCAN": {"vacuum_step_hafnia_less_silica_eV": -2.947, "slab_gap_eV": 3.03, "highest_filled_state_shares": {"O": 0.93, "Si": 0.0, "Hf": 0.0, "Ga": 0.0, "Yb": 0.07}, "lowest_empty_state_shares": {"O": 0.14, "Si": 0.0, "Hf": 0.86, "Ga": 0.0, "Yb": 0.0}, "threshold_shift_V": 1.257, "largest_force_left_eV_per_angstrom": 0.234, "dopants": {"Ga": {"effective_coordination_number": 4.11, "oxygen_bond_angstrom": 1.89, "share_of_its_oxygens_on_Si": 0.38, "share_of_its_oxygens_on_Hf": 0.54}, "Yb": {"effective_coordination_number": 4.87, "oxygen_bond_angstrom": 2.192, "share_of_its_oxygens_on_Si": 0.44, "share_of_its_oxygens_on_Hf": 0.61}}, "Si_O_Si_bridges": 40, "oxygens_on_one_Si": 16, "O_O_bonds": 0}, "structure_from_the_learned_potentials": {"cell_angstrom": [10.5, 10.5, 29.0], "elements": "O O O O O O O O O Si O O Si Si O Si Si Si O O O O O O O Si O O O O O Si O O O O O O O O O O Si Si Si O Si O O O Si O O O Si Si O O Si Si Si O Si O Si Si O O Si O Si Si O Hf O O O O O O O Hf Hf O O O Hf Hf O Hf O O O Hf Hf O Hf O O O Hf O O O O O O Hf O O O O Hf O O Hf O Hf Hf O O O O Hf O Hf O O O O O Hf O Hf Hf O Hf Hf O Hf O Hf O O O Ga O Ga O O O O O Yb Ga Yb Ga O O Yb O O Yb O", "tags": "10010001001010111010110111011000110111100011001000000010111011111011000022212112122111212112221111111212121121222111112212211211122222122122212211111111111111111111", "positions_angstrom": [[2.791, 2.238, 10.717], [7.977, 2.748, 6.957], [0.426, 9.484, 7.539], [10.058, 3.261, 16.403], [2.584, 2.646, 5.83], [4.185, 0.449, 6.291], [9.515, 9.741, 5.353], [1.676, 5.608, 9.998], [2.039, 4.202, 7.856], [7.746, 1.691, 8.153], [10.228, 1.3, 11.217], [6.371, 1.012, 7.696], [2.715, 1.06, 9.554], [0.568, 9.525, 5.913], [7.701, 5.562, 12.656], [5.303, 5.011, 9.746], [0.701, 5.473, 11.283], [9.56, 9.828, 8.327], [6.535, 10.08, 10.395], [1.297, 8.131, 5.416], [8.382, 6.189, 10.224], [4.263, 0.673, 9.559], [8.597, 4.931, 5.716], [0.534, 9.604, 12.382], [7.591, 2.225, 9.639], [4.158, 2.693, 11.562], [0.085, 3.268, 6.328], [7.382, 8.004, 11.828], [5.789, 6.143, 10.837], [8.351, 9.051, 7.572], [9.152, 0.88, 8.157], [5.559, 10.349, 6.949], [5.246, 1.637, 12.226], [10.3, 4.11, 11.15], [2.138, 6.81, 7.591], [1.725, 10.44, 10.179], [9.777, 9.529, 9.915], [8.511, 2.621, 12.554], [3.674, 3.493, 12.875], [9.245, 4.48, 8.3], [2.243, 1.184, 7.982], [7.773, 6.522, 7.667], [7.287, 6.469, 11.368], [3.804, 8.992, 12.435], [9.147, 3.828, 6.791], [1.614, 5.299, 5.533], [8.188, 6.215, 14.038], [8.038, 7.598, 5.33], [1.598, 0.23, 5.58], [6.657, 4.666, 8.926], [1.607, 3.85, 6.338], [4.051, 5.562, 8.85], [10.165, 6.702, 6.696], [6.602, 9.758, 5.809], [9.985, 2.755, 12.023], [1.216, 6.734, 6.256], [1.25, 8.068, 14.856], [5.243, 8.847, 13.268], [5.128, 9.807, 9.757], [2.69, 1.112, 6.413], [6.895, 8.69, 13.201], [0.081, 6.957, 11.504], [0.294, 10.307, 10.91], [4.155, 8.954, 10.852], [9.056, 4.518, 16.415], [8.066, 5.465, 8.847], [4.926, 3.673, 10.547], [6.778, 0.414, 17.931], [8.619, 6.443, 6.294], [5.19, 9.317, 8.181], [2.451, 5.576, 8.604], [8.099, 9.102, 5.96], [5.467, 4.044, 21.853], [3.998, 7.544, 23.24], [2.702, 2.297, 23.615], [2.347, 2.205, 15.155], [5.144, 9.294, 23.666], [6.796, 5.78, 20.05], [9.445, 8.76, 16.707], [7.997, 4.045, 21.663], [10.055, 5.82, 16.804], [6.584, 5.794, 22.143], [1.333, 2.297, 22.14], [1.532, 2.209, 20.012], [10.107, 3.951, 19.058], [1.545, 5.648, 19.99], [1.335, 9.296, 22.138], [0.411, 2.441, 18.059], [10.396, 2.294, 23.667], [2.927, 0.492, 19.569], [6.597, 7.857, 17.857], [2.703, 9.298, 23.613], [2.701, 5.8, 23.614], [3.998, 0.544, 23.243], [8.204, 4.398, 19.609], [7.256, 7.529, 14.327], [3.031, 4.053, 19.519], [4.024, 2.16, 19.066], [2.122, 3.606, 17.784], [1.83, 0.764, 17.847], [8.407, 0.08, 16.003], [2.748, 7.546, 21.656], [1.614, 9.368, 20.027], [5.142, 5.793, 23.665], [10.03, 0.325, 15.019], [7.952, 5.797, 23.619], [7.326, 2.443, 19.616], [2.184, 3.994, 13.965], [0.217, 4.046, 21.854], [6.685, 9.371, 20.114], [0.218, 7.546, 21.852], [10.396, 9.296, 23.666], [9.248, 7.545, 23.246], [4.431, 0.507, 16.258], [9.131, 9.157, 19.478], [5.318, 9.151, 17.049], [9.159, 6.27, 19.329], [3.399, 2.104, 16.806], [3.996, 4.043, 23.243], [7.998, 0.545, 21.661], [2.729, 5.466, 15.14], [7.954, 2.297, 23.62], [7.999, 7.544, 21.661], [6.616, 2.438, 17.415], [1.335, 7.458, 18.142], [6.585, 2.296, 22.145], [3.919, 5.804, 19.208], [9.486, 0.878, 18.059], [4.104, 8.07, 16.005], [2.747, 0.546, 21.657], [5.47, 0.546, 21.853], [9.25, 0.544, 23.244], [0.219, 0.545, 21.849], [1.333, 5.797, 22.139], [2.884, 7.496, 19.46], [5.144, 2.294, 23.67], [6.586, 9.295, 22.143], [7.979, 0.332, 19.527], [5.472, 7.544, 21.852], [9.248, 4.045, 23.247], [7.953, 9.298, 23.618], [7.647, 7.632, 19.464], [2.745, 4.046, 21.659], [10.395, 5.796, 23.668], [7.334, 10.25, 13.261], [10.254, 7.443, 15.756], [3.918, 9.239, 18.84], [0.289, 5.891, 18.606], [9.694, 6.845, 14.099], [1.49, 5.303, 12.686], [8.191, 5.036, 15.159], [7.472, 1.864, 15.799], [3.272, 10.348, 13.215], [0.293, 9.442, 18.231], [0.822, 7.776, 12.937], [5.299, 0.437, 14.163], [2.964, 7.23, 14.899], [0.673, 2.66, 13.187], [7.86, 4.164, 17.553], [1.209, 0.689, 13.902], [4.995, 3.228, 16.729], [2.871, 7.747, 12.959], [7.26, 1.298, 11.427], [6.607, 9.713, 15.59]]}, "structure_after_r2SCAN": {"cell_angstrom": [10.5, 10.5, 29.0], "elements": "O O O O O O O O O Si O O Si Si O Si Si Si O O O O O O O Si O O O O O Si O O O O O O O O O O Si Si Si O Si O O O Si O O O Si Si O O Si Si Si O Si O Si Si O O Si O Si Si O Hf O O O O O O O Hf Hf O O O Hf Hf O Hf O O O Hf Hf O Hf O O O Hf O O O O O O Hf O O O O Hf O O Hf O Hf Hf O O O O Hf O Hf O O O O O Hf O Hf Hf O Hf Hf O Hf O Hf O O O Ga O Ga O O O O O Yb Ga Yb Ga O O Yb O O Yb O", "tags": "10010001001010111010110111011000110111100011001000000010111011111011000022212112122111212112221111111212121121222111112212211211122222122122212211111111111111111111", "positions_angstrom": [[2.763, 2.305, 10.688], [7.977, 2.748, 6.957], [0.426, 9.484, 7.539], [9.736, 3.36, 16.369], [2.584, 2.646, 5.83], [4.185, 0.449, 6.291], [9.515, 9.741, 5.353], [1.677, 5.619, 10.005], [2.039, 4.202, 7.856], [7.746, 1.691, 8.153], [10.344, 1.388, 11.316], [6.371, 1.012, 7.696], [2.697, 1.1, 9.546], [0.568, 9.525, 5.913], [7.529, 5.57, 12.565], [5.3, 5.028, 9.722], [0.632, 5.574, 11.233], [9.56, 9.828, 8.327], [6.451, 10.128, 10.472], [1.297, 8.131, 5.416], [8.343, 6.249, 10.203], [4.25, 0.722, 9.552], [8.597, 4.931, 5.716], [0.464, 9.654, 12.388], [7.593, 2.242, 9.64], [4.095, 2.785, 11.557], [0.085, 3.268, 6.328], [7.287, 8.049, 11.823], [5.719, 6.231, 10.753], [8.351, 9.051, 7.572], [9.152, 0.88, 8.157], [5.559, 10.349, 6.949], [5.13, 1.71, 12.28], [10.214, 4.216, 11.116], [2.138, 6.81, 7.591], [1.713, 10.484, 10.192], [9.749, 9.598, 9.932], [8.448, 2.631, 12.504], [3.586, 3.654, 12.815], [9.245, 4.48, 8.3], [2.243, 1.184, 7.982], [7.773, 6.522, 7.667], [7.207, 6.532, 11.299], [3.7, 9.129, 12.399], [9.147, 3.828, 6.791], [1.614, 5.299, 5.533], [7.932, 6.231, 13.964], [8.038, 7.598, 5.33], [1.598, 0.23, 5.58], [6.657, 4.666, 8.926], [1.607, 3.85, 6.338], [4.051, 5.562, 8.85], [10.165, 6.702, 6.696], [6.602, 9.758, 5.809], [9.925, 2.871, 11.999], [1.216, 6.734, 6.256], [1.029, 8.043, 14.778], [5.183, 9.162, 13.161], [5.079, 9.835, 9.747], [2.69, 1.112, 6.413], [6.755, 8.699, 13.19], [0.012, 7.065, 11.392], [0.278, 10.362, 10.916], [4.056, 9.016, 10.822], [8.741, 4.615, 16.343], [8.066, 5.465, 8.847], [4.968, 3.69, 10.557], [6.31, 0.588, 17.93], [8.619, 6.443, 6.294], [5.19, 9.317, 8.181], [2.451, 5.576, 8.604], [8.099, 9.102, 5.96], [5.014, 4.255, 21.755], [3.545, 7.756, 23.142], [2.249, 2.508, 23.517], [2.285, 2.356, 15.022], [4.691, 9.505, 23.568], [6.353, 5.95, 19.973], [9.084, 8.982, 16.392], [7.544, 4.257, 21.565], [9.682, 5.956, 16.725], [6.131, 6.005, 22.046], [0.88, 2.508, 22.042], [1.1, 2.462, 19.958], [9.674, 4.177, 19.0], [1.094, 5.885, 19.924], [0.881, 9.507, 22.04], [0.04, 2.647, 18.076], [9.942, 2.505, 23.569], [2.508, 0.678, 19.494], [6.187, 7.987, 17.784], [2.25, 9.51, 23.515], [2.248, 6.011, 23.516], [3.544, 0.755, 23.145], [7.745, 4.566, 19.493], [6.914, 7.485, 14.286], [2.615, 4.278, 19.461], [3.567, 2.382, 19.086], [1.765, 3.815, 17.72], [1.469, 1.004, 17.769], [8.155, 0.073, 15.293], [2.294, 7.757, 21.558], [1.128, 9.601, 19.922], [4.689, 6.004, 23.568], [10.008, 0.59, 15.032], [7.499, 6.008, 23.521], [6.901, 2.633, 19.51], [2.106, 4.16, 13.914], [-0.236, 4.258, 21.756], [6.262, 9.546, 20.05], [-0.235, 7.758, 21.755], [9.943, 9.507, 23.568], [8.795, 7.757, 23.148], [4.106, 0.722, 16.318], [8.656, 9.296, 19.236], [4.999, 9.372, 17.067], [8.684, 6.447, 19.228], [3.066, 2.333, 16.811], [3.543, 4.254, 23.146], [7.545, 0.757, 21.563], [2.648, 5.559, 15.152], [7.501, 2.509, 23.522], [7.546, 7.756, 21.563], [6.349, 2.496, 17.224], [0.864, 7.686, 18.038], [6.132, 2.507, 22.048], [3.454, 6.049, 19.162], [9.199, 1.154, 18.326], [3.716, 8.336, 16.064], [2.294, 0.757, 21.559], [5.016, 0.757, 21.756], [8.797, 0.755, 23.146], [-0.234, 0.757, 21.752], [0.88, 6.008, 22.042], [2.41, 7.729, 19.357], [4.691, 2.506, 23.572], [6.132, 9.506, 22.045], [7.566, 0.517, 19.446], [5.018, 7.756, 21.754], [8.794, 4.256, 23.149], [7.5, 9.509, 23.52], [7.2, 7.813, 19.394], [2.292, 4.257, 21.561], [9.942, 6.007, 23.57], [7.586, 10.115, 13.399], [9.976, 7.548, 15.654], [3.483, 9.448, 18.849], [-0.167, 6.102, 18.543], [9.399, 6.926, 14.011], [1.368, 5.497, 12.689], [7.906, 5.034, 15.045], [7.063, 1.784, 15.557], [3.115, 10.479, 13.17], [-0.171, 9.708, 18.052], [0.746, 7.809, 12.874], [4.942, 0.645, 14.28], [2.795, 7.335, 14.904], [0.554, 2.902, 13.21], [7.516, 4.254, 17.432], [1.083, 0.887, 13.762], [4.72, 3.374, 16.748], [2.822, 7.871, 12.975], [7.12, 1.398, 11.394], [6.174, 9.807, 15.509]]}, "run_times": ["melt and quench of 2 cells with the learned potential PET-MAD, 64 runs (164 atoms): 2,583 to 5,877 s each on 4 vCPUs (AMD EPYC, Intel Xeon).", "r²SCAN relaxation in VASP, 128 runs (164 atoms): 961 to 6,635 s each on 16 vCPUs (AMD EPYC, Intel Xeon).", "HSE06 single point in VASP, 4 runs (164 atoms): 1,147 to 1,885 s each on 16 vCPUs (AMD EPYC, Intel Xeon)."]}